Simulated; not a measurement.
{"formula": "RhSi2O(PO4)3", "space_group": "P321", "property": "band gap under pressure", "method": {"name": "r²SCAN, from cells of slightly less and more volume with the shape and atoms relaxed, at 0 K", "program": "dft", "known_error": "In our tests of r²SCAN on nine mostly stiff crystals without moments, the gap's dE/d ln V was on average 1.0 eV from the measured one and its dE/dP 7 meV per GPa, though a soft crystal's error per GPa can be many times that."}, "notes": ["The remaining notes are on the crystal's structure and ground state.", "In our tests on compounds of Rh, Ir, Pd, Pt or Au with oxygen or a halogen, the gap in r²SCAN was typically 30 to 50% narrower than HSE06's, which may itself be too wide."], "structure": {"cell": {"a": 8.124, "c": 8.752}, "sites": [["Rh", "2c", 0, 0, 0.2455], ["Si", "2d", "1/3", "2/3", 0.1343], ["Si", "2d", "1/3", "2/3", 0.4991], ["P", "3e", 0.2871, 0, 0], ["P", "3f", 0.7193, 0, 0.5], ["O", "2d", "1/3", "2/3", 0.3171], ["O", "6g", 0.0986, 0.8601, 0.3734], ["O", "6g", 0.1029, 0.2438, 0.8775], ["O", "6g", 0.1462, 0.4818, 0.0726], ["O", "6g", 0.153, 0.6755, 0.5693]], "relaxed_in": "r²SCAN", "starting_structure": "a calculated one from the Materials Project"}, "values": {"gap_slope_with_pressure_meV_per_GPa": 24.0, "gap_slope_with_log_volume_eV": -1.11, "least_direct_gap_slope_with_log_volume_eV": -1.14, "hydrostatic_bulk_modulus_GPa": 46.4}, "ground_state": {"method": "r²SCAN", "program": "dft", "energy_above_hull_meV_per_atom": 6, "band_gap_eV": 2.7, "magnetic_order": "none"}, "notes_on_the_results": {"notes": ["With 2% less and more volume (steps of 0.02 in ln V), and the shape and atoms relaxed, the pressure changes by +0.96 and −0.90 GPa, which is a bulk modulus of 46.4 GPa. Each 1% of volume changes a by 0.28% and c by 0.44%.", "The r²SCAN gap changes by +21 meV when squeezed and by −24 meV when stretched, so dE/d ln V is −1.11 eV and dE/dP is 24.0 meV per GPa.", "The least direct gap changes by +21 meV when squeezed and by −24 meV when stretched, so its dE/d ln V is −1.14 eV and its dE/dP is 24.5 meV per GPa."]}, "run_times": {"this_property": ["r²SCAN relaxation in a fixed cell, 5 runs (38 atoms, 5×5×5 k-mesh): from 22 s (3 steps) to 51 s (6 steps) on 16 vCPUs (AMD EPYC), summing to 3.3 min.", "r²SCAN single point with band energies, 3 runs (38 atoms, 18 k-points): from 13 s (bands at 14 k-points) to 20 s (bands at 22 k-points) on 16 vCPUs (AMD EPYC), summing to 47 s.", "Together these used 66 vCPU-minutes."]}}